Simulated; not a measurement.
{"material": "amorphous B₆₈Al₃₂ oxynitride with 38% N", "family": "silicate glasses and oxynitrides", "design": {"base": "B", "second": "Al", "second_percent": 32, "third": null, "third_percent": 0, "fourth": null, "fourth_percent": 0, "nitrogen": 38}, "nominal_atomic_percent": {"Al": 14.16, "B": 30.08, "N": 21.19, "O": 34.57}, "method": "One cell of this glass, which learned potentials quenched from the melt and DFT then relaxed. One cell's values scatter about the glass's. Springs kept the hot anions from pairing. So fast a quench leaves more disorder than a real glass has, and the composition may really crystallise or unmix. VASP then calculated the cells in r²SCAN+rVV10 at one k-point, without spin. A cell counts as relaxed if no force is over 0.15 eV/Å. A learned potential proposes how the ions follow a strain or a field, and directions in which it slides are pinned. That can leave one cell's modulus a fifth too high. The moduli are Voigt's averages, an upper bound. Neighbours are counted within 1.32 times the cation's usual distance to its three nearest anions, and their means are over the cations. The mean bond length averages each kind of bond's median. The formation energy is from the elements' crystals and molecules, whose runs had their own cutoff and k-meshes, with no correction. The electrons' responses are plain r²SCAN's. The spectrum is of independent electrons on a finer mesh, with the empty bands raised by HSE06's shift. Tauc's line is fitted where α is 30,000 to 200,000 per cm, and no gap is given where it ends well below the cells' lowest transitions. The index is at 633 nm, from ε∞ in a finite field, with that spectrum's dispersion.", "check_against_measurements": {"summary": "Against measurements on dense films and bulk glasses of oxides and oxynitrides, this method's mean error, and its root-mean-square error in a change, were: density 1% low and 5% (45 cases); Young's modulus 18% low and 21% (29 cases); index 1% high and 3% (34 cases); dielectric constant κ 3% low and 37% (76 cases); Tauc gap 13% low and 23% (31 cases, and 1 with no value). Over amorphous materials of all sorts, they were 1% high and 2% for 50 bond lengths, and 1% high and 13% for 53 coordination numbers. No formation energy or thermal conductivity was compared.", "properties": {"density": {"bar": "met", "least_change_taken_as_resolved": "12%"}, "Young's modulus": {"bar": "missed, with an error in a change of 21% (23% among films), against a bar of 11% and 64% for predicting no change", "least_change_taken_as_resolved": "26%"}, "refractive index": {"bar": "missed, with an error in a change of 4.1% among films, against a bar of 3.5% and 19% for predicting no change", "least_change_taken_as_resolved": "7%"}, "dielectric constant κ": {"bar": "missed, with an error in a change of 37% (45% among films), against a bar of 15% and 90% for predicting no change", "least_change_taken_as_resolved": "57%"}, "Tauc gap": {"bar": "missed, with an error in a change of 23%, against a bar of 9% and 39% for predicting no change", "least_change_taken_as_resolved": "26%"}, "mean bond length": {"bar": "missed, with an error in a change of 2.7% among films, against a bar of 2% and 22% for predicting no change", "least_change_taken_as_resolved": "4%"}, "mean coordination number": {"bar": "missed, with an error in a change of 13% (15% among films), against a bar of 10% and 69% for predicting no change", "least_change_taken_as_resolved": "17%"}}}, "atoms_in_the_cell": {"Al": 14, "B": 29, "N": 21, "O": 33}, "density_g_per_cm3": 2.487, "youngs_modulus_gpa": 118.331, "mean_coordination": 3.465, "mean_bond_length_angstrom": 1.595, "formation_energy_ev_per_atom": -2.024, "bulk_modulus_gpa": 89.438, "shear_modulus_gpa": 46.241, "failures": [], "structure_from_the_learned_potential": {"cubic_cell_side_angstrom": 10.061, "positions_angstrom": {"Al": [[4.141, 6.392, 7.612], [7.783, 5.547, 7.081], [2.061, 4.299, 8.634], [6.821, 8.276, 1.382], [0.418, 6.576, 5.692], [4.307, 1.119, 5.057], [4.574, 6.213, 0.894], [5.195, 3.803, 8.452], [6.925, 1.424, 0.762], [2.299, 9.391, 4.163], [7.556, 8.86, 8.47], [2.832, 3.84, 1.061], [0.437, 9.474, 6.75], [2.113, 4.997, 4.252]], "B": [[6.504, 6.55, 8.873], [7.787, 3.72, 5.325], [8.905, 2.036, 6.755], [0.524, 4.755, 2.282], [9.543, 2.268, 2.296], [7.338, 3.691, 9.2], [4.031, 8.516, 5.511], [2.174, 6.693, 9.7], [6.988, 9.768, 4.849], [3.053, 1.31, 2.347], [9.647, 0.636, 4.239], [0.054, 4.232, 6.472], [8.329, 8.23, 5.891], [4.654, 7.808, 3.101], [4.945, 3.166, 1.739], [8.71, 4.26, 1.04], [1.186, 2.184, 7.343], [2.429, 0.365, 8.429], [0.816, 8.928, 9.58], [6.785, 1.339, 8.04], [7.164, 1.523, 4.378], [9.216, 0.319, 0.505], [8.906, 6.541, 1.854], [4.823, 9.979, 8.58], [1.269, 9.577, 1.741], [1.047, 7.214, 2.954], [1.534, 7.242, 7.927], [4.195, 3.931, 5.88], [6.098, 7.795, 6.461]], "N": [[1.309, 7.83, 6.697], [3.58, 9.831, 8.912], [3.737, 2.402, 1.812], [6.487, 2.475, 8.923], [1.125, 7.596, 9.31], [6.846, 4.924, 8.664], [1.115, 3.556, 7.285], [8.233, 0.487, 4.425], [0.267, 9.547, 0.679], [8.934, 3.297, 6.157], [3.936, 8.284, 4.108], [1.396, 8.594, 2.732], [6.945, 8.537, 5.536], [5.994, 0.705, 4.565], [2.46, 6.123, 8.314], [6.112, 0.047, 8.181], [0.199, 6.19, 2.279], [4.682, 7.712, 6.49], [9.589, 3.686, 2.041], [5.322, 7.391, 2.039], [6.888, 7.126, 7.501]], "O": [[4.597, 4.705, 7.004], [6.22, 2.768, 1.643], [1.827, 4.37, 2.649], [1.386, 4.162, 0.151], [1.125, 9.814, 8.502], [2.337, 1.548, 7.752], [4.566, 4.552, 1.503], [8.385, 3.47, 10.023], [3.67, 3.77, 9.265], [1.625, 6.729, 4.149], [3.121, 0.923, 3.693], [8.315, 7.714, 2.088], [4.394, 2.598, 5.987], [3.368, 9.745, 5.797], [6.432, 9.941, 1.285], [8.812, 8.904, 7.07], [8.339, 0.129, 9.546], [8.236, 5.523, 1.148], [9.557, 5.527, 7.057], [7.213, 4.906, 5.562], [7.76, 1.376, 7.089], [0.691, 4.82, 5.255], [7.103, 7.594, 9.751], [3.629, 4.576, 4.857], [8.805, 1.392, 1.382], [9.072, 7.443, 5.147], [2.862, 6.513, 0.76], [5.069, 6.441, 9.202], [0.608, 9.988, 4.951], [2.095, 0.627, 1.619], [0.059, 1.356, 7.031], [0.044, 1.641, 3.378], [7.247, 2.873, 4.385]]}}, "structure_relaxed_by_dft": {"cubic_cell_side_angstrom": 10.035, "positions_angstrom": {"Al": [[4.135, 6.361, 7.617], [7.757, 5.533, 7.057], [2.064, 4.257, 8.616], [6.809, 8.273, 1.376], [0.421, 6.554, 5.666], [4.28, 1.117, 5.062], [4.57, 6.198, 0.916], [5.203, 3.779, 8.454], [6.906, 1.447, 0.737], [2.275, 9.377, 4.165], [7.531, 8.843, 8.429], [2.846, 3.83, 1.071], [0.422, 9.441, 6.734], [2.129, 4.993, 4.242]], "B": [[6.495, 6.55, 8.855], [7.747, 3.718, 5.296], [8.862, 2.02, 6.703], [0.53, 4.745, 2.27], [9.514, 2.263, 2.282], [7.372, 3.674, 9.155], [3.999, 8.484, 5.518], [2.144, 6.647, 9.704], [6.944, 9.725, 4.809], [3.042, 1.333, 2.366], [9.607, 0.616, 4.218], [0.048, 4.212, 6.45], [8.292, 8.198, 5.845], [4.647, 7.793, 3.11], [4.961, 3.167, 1.774], [8.716, 4.254, 1.018], [1.167, 2.169, 7.326], [2.418, 0.354, 8.417], [0.802, 8.898, 9.556], [6.76, 1.322, 8.017], [7.119, 1.51, 4.342], [9.19, 0.338, 0.48], [8.887, 6.537, 1.849], [4.801, 9.946, 8.582], [1.262, 9.583, 1.737], [1.051, 7.206, 2.932], [1.532, 7.209, 7.914], [4.21, 3.932, 5.876], [6.065, 7.757, 6.431]], "N": [[1.315, 7.799, 6.682], [3.557, 9.814, 8.937], [3.763, 2.399, 1.84], [6.506, 2.444, 8.933], [1.11, 7.565, 9.303], [6.836, 4.894, 8.637], [1.095, 3.539, 7.272], [8.196, 0.476, 4.392], [0.267, 9.55, 0.668], [8.899, 3.285, 6.114], [3.913, 8.273, 4.108], [1.398, 8.586, 2.713], [6.908, 8.49, 5.493], [5.953, 0.687, 4.538], [2.445, 6.086, 8.302], [6.079, 0.039, 8.147], [0.205, 6.183, 2.261], [4.648, 7.676, 6.486], [9.56, 3.681, 2.049], [5.328, 7.378, 2.053], [6.866, 7.112, 7.48]], "O": [[4.606, 4.696, 7.009], [6.243, 2.783, 1.655], [1.839, 4.358, 2.643], [1.388, 4.137, 0.162], [1.114, 9.77, 8.467], [2.325, 1.543, 7.741], [4.568, 4.55, 1.527], [8.449, 3.482, 9.946], [3.672, 3.733, 9.261], [1.64, 6.716, 4.126], [3.074, 0.952, 3.718], [8.294, 7.71, 2.095], [4.399, 2.595, 5.986], [3.347, 9.726, 5.801], [6.407, 9.934, 1.248], [8.776, 8.873, 7.038], [8.325, 0.139, 9.479], [8.225, 5.516, 1.133], [9.526, 5.514, 7.035], [7.188, 4.918, 5.528], [7.71, 1.375, 7.043], [0.708, 4.8, 5.243], [7.102, 7.592, 9.725], [3.646, 4.589, 4.855], [8.764, 1.405, 1.358], [9.062, 7.428, 5.102], [2.853, 6.465, 0.781], [5.056, 6.439, 9.2], [0.594, 9.942, 4.94], [2.088, 0.664, 1.62], [0.043, 1.339, 6.998], [0.04, 1.617, 3.357], [7.191, 2.864, 4.371]]}}, "run_times": ["melt and quench on the learned potential PET-MAD-S 1.6 (with VASP's single points, to correct its pressure), 6 runs (95 to 104 atoms): 4,840 to 8,359 s each on 4 vCPUs (AMD EPYC).", "r²SCAN+rVV10 relaxation in VASP, 6 runs (95 to 104 atoms): 154 to 481 s each on 16 vCPUs (AMD EPYC, Intel Xeon).", "r²SCAN response to a field in VASP, 4 runs (95 to 104 atoms): 687 to 1,040 s each on 16 vCPUs (AMD EPYC).", "r²SCAN response to a field in VASP (again, by damped steps, as the Born charges had missed their sum rule) (104 atoms): 675 s on 16 vCPUs (Intel Xeon).", "r²SCAN+rVV10 force constants in VASP, 4 runs (95 to 104 atoms): 441 to 567 s each on 16 vCPUs (AMD EPYC).", "r²SCAN+rVV10 elastic constants in VASP, 5 runs (95 to 104 atoms): 520 to 950 s each on 16 vCPUs (AMD EPYC, Intel Xeon).", "HSE06 levels in VASP, 4 runs (95 to 104 atoms): 85 to 105 s each on 16 vCPUs (AMD EPYC, Intel Xeon).", "r²SCAN optical spectrum in VASP, 4 runs (95 to 104 atoms): 218 to 407 s each on 16 vCPUs (AMD EPYC, Intel Xeon).", "r²SCAN+rVV10 elastic constants in VASP, with no result: 988 s on 16 vCPUs (AMD EPYC)."]}